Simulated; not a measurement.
{"formula": "TbFe4P12", "space_group": "Im-3", "property": "surface energy and work function", "of": {"face": "(1 1 0)", "terminations": ["2 P, with Fe2P2 at 0.81 Å beneath it as cut", "P, with 2 P at 0.29 Å beneath it as cut"]}, "method": {"name": "r²SCAN on a slab", "program": "our DFT code", "known_error": "In our r²SCAN tests, work functions were 0.2 eV too low on average and up to 0.7 (37 faces of 16 crystals), and five elements' mean surface energies within 21% of measurement; compounds' are untested."}, "notes": ["The slab has no spin, so any moment that Fe would take up at the face is left out.", "The surface stress is rough: in our test on one face of a metal, it went from 0.8 to 1.9 N/m with the mesh and the thickness.", "The cut breaks 9.4 Fe–P (2.23 Å), 7.0 Tb–P (2.97 Å), 4.7 P–P (2.29 to 2.33 Å) and 4.7 Tb–Fe (3.36 Å) bonds per nm², for the two new faces together.", "The slab's two sides differ, so its energy and stress are their means, and any pair of numbers is in the order of the terminations.", "The slab is bare and stoichiometric. A learned potential (PET-OMat) chose its cut and starting positions, from which r²SCAN relaxed it, with its middle held. A reconstruction may have been missed, and no other thickness was tried.", "The remaining notes are on the crystal's structure and ground state.", "Tb is calculated as trivalent, with its 4f electrons held in the core, so their moment and levels are left out. Its PAW file is pslibrary's, regenerated with an added f projector that was set by agreement with VASP.", "r²SCAN puts the magnetic metals Cr, Fe and Co too low in energy beside many of their compounds, so one that has been made can seem unstable, most of all where that element is among its competing phases."], "values": {"mean_surface_energy_J_per_m2": 1.64, "work_function_eV": [4.94, 4.83], "mean_tensile_surface_stress_averaged_over_directions_N_per_m": -0.3, "outer_atoms_move_out_from_slab_middle_A": [{"P": -0.15}, {"P": -0.26}]}, "structure": {"cell": {"a": 7.758}, "sites": [["Tb", "2a", 0, 0, 0], ["Fe", "8c", 0.25, 0.25, 0.25], ["P", "24g", 0, 0.15, 0.3522]], "relaxed_in": "r²SCAN", "starting_structure": "a calculated one from the Materials Project", "slab": {"atoms": 34, "thickness_A": 11.0, "surface_cell": {"a": 6.72, "b": 6.72, "gamma": 109.5}}}, "ground_state": {"method": "r²SCAN", "program": "our DFT code", "energy_above_hull_meV_per_atom": 24, "magnetic_order_without_4f_moments": "none"}, "run_times": {"this_property": ["The learned potential PET-OMat, first guess at the structure, which DFT may not use (17 atoms): 12 s on 4 vCPUs (AMD EPYC).", "The learned potential PET-OMat, screening and relaxations of candidate slabs, 4 runs: from 59 s (at most 112 atoms, 1 face) to 3.2 min (at most 112 atoms, 7 faces) on 16 vCPUs, summing to 9.5 min.", "Our DFT code, r²SCAN relaxation in a fixed cell, 4 runs (cell with vacuum): from 45 s (34 atoms, 36 k-points, 6 steps) to 4.3 min (68 atoms, 24 k-points, 12 steps) on 16 vCPUs (AMD EPYC), summing to 9.2 min.", "Our DFT code, r²SCAN single point, 7 runs: from 47 s (17 atoms, 833 k-points) to 2.9 min (68 atoms, 45 k-points, cell with vacuum) on 16 vCPUs (AMD EPYC), summing to 11 min.", "Together these used 7.9 vCPU-hours.", "These runs were for 4 cuts of its faces together."]}}